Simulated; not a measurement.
{"formula": "CsTmZnSe3", "space_group": "Cmcm", "property": "point defect", "of": {"defect": "Tm vacancy"}, "method": {"name": "r²SCAN+rVV10 supercell at one k-point, searched from several starting structures in PBEsol, corrected for its size, and set against HSE06's band edges", "program": "VASP 6.6.1, with our DFT code for the band edges and the permittivity, and pydefect 0.10.1 for the correction", "known_error": "This sort of defect wasn't checked systematically, but donors' levels deeper than 0.1 eV were 0.4 eV from measured ones on average, and anion vacancies' 0.6 eV, and localised holes were up to 0.8 eV too deep; formation energies were 0.5 eV off for Schottky and Frenkel pairs, nearly all in halides, and a like calculation of neutral oxygen vacancies was 0.8 eV off."}, "notes": ["Charges from +3 to −3 were calculated, in a supercell of 48 atoms whose images lie 10.0 Å apart. There, at one mean-value k-point, away from Γ, VASP relaxed 31 defect structures with PBEsol, and then, with r²SCAN+rVV10, the best at each charge that the defect held. A relaxation stops, often at its first step in the second functional, once it is predicted to gain under 4 meV more in the first or 8 meV in the second, and that gain is counted. One that runs out of steps may have up to 50 meV left. The size correction (after Kumagai and Oba) uses a static permittivity of 6.7 to 12.2 by axis.", "The competing phases have Tm only as trivalent, so a real phase with another valence could raise the defect's least cost.", "At a charge of −1 or above, the vacancy's holes can bond the anions around it in many ways. So further starting structures brought those anions together, or moved one towards the empty site. The most promising new structures, if any, were also relaxed in r²SCAN+rVV10, and count where it finds them clearly lower. A still lower one isn't ruled out.", "The remaining notes are on the crystal's structure and ground state.", "Tm is calculated as trivalent, with its 4f electrons held in the core, so their moment and levels are left out. Its PAW file is pslibrary's, regenerated with an added f projector that was set by agreement with VASP.", "Tm's empty 4f level may really lie below the conduction band, and narrow the gap.", "The gap in r²SCAN+rVV10 is usually too narrow, unless a real 4f level lies inside it."], "caution": "Some of these results are doubtful; see the notes after them.", "values": {"host_band_gap_eV": 3.07, "stable_charges": [1, -1, -2, -3], "further_charges_may_be_stable": true, "transition_levels": [{"charges": "+1/-1", "above_valence_band_eV": 0.72, "below_conduction_band_eV": 2.35}, {"charges": "-1/-2", "above_valence_band_eV": null, "below_conduction_band_eV": null}, {"charges": "-2/-3", "above_valence_band_eV": 1.61, "below_conduction_band_eV": 1.46, "kind": "hole localised at the defect"}], "formation_energy_with_fermi_level_at_valence_band_top_eV": {"+3": 2.22, "+2": 1.85, "+1": 1.67, "0": 2.4, "-1": 3.1, "-2": 4.1, "-3": 5.71}, "formation_energy_with_fermi_level_in_mid_gap_eV": 1.03, "growth_for_these_energies": {"favours_the_defect": "most", "chemical_potentials_from_elements_at_0_K_eV": {"Tm": -5.73}, "in_equilibrium_with": ["solid ZnSe from the Materials Project", "solid Cs₂Se₅ from the Materials Project", "solid Cs₂Zn₃Se₄ (structure by analogy)"]}, "opposite_growth": {"chemical_potentials_from_elements_at_0_K_eV": {"Tm": -2.8}, "in_equilibrium_with": ["elemental Zn", "solid CsTmSe₂ (structure by analogy)", "solid CsTm₃Se₅ (structure by analogy)"], "adds_to_formation_energy_eV": 2.93}, "unpaired_electrons_outside_4f_shells": {"+1": 0, "-1": 0, "-2": 1, "-3": 0}, "capture_of_a_carrier": {"charge_before": -2, "captures": "electron", "zero_phonon_line_eV": 1.45, "relaxation_energy_eV": 0.45, "mean_phonon_energy_meV": 18, "huang_rhys_factor": 25.0, "classical_barrier_to_nonradiative_capture_eV": 0.57, "emission_peak_if_radiative_eV": 1.01, "emission_width_at_300_K_eV": 0.36}}, "structure": {"cell": {"a": 4.08, "b": 15.806, "c": 10.761}, "sites": [["Cs", "4c", 0, 0.2583, 0.25], ["Tm", "4a", 0, 0, 0], ["Zn", "4c", 0, 0.5407, 0.25], ["Se", "4c", 0, 0.946, 0.25], ["Se", "8f", 0, 0.3822, 0.5556]], "relaxed_in": "r²SCAN+rVV10", "starting_structure": "a measured one from the Crystallography Open Database"}, "ground_state": {"method": "r²SCAN+rVV10", "program": "our DFT code", "energy_above_hull_meV_per_atom": 0, "magnetic_order_without_4f_moments": "none"}, "notes_on_the_results": {"notes": ["Aligned by the mean electrostatic potential, HSE06's valence-band top lies 0.29 eV below r²SCAN+rVV10's, and its conduction-band bottom 0.19 eV above r²SCAN+rVV10's, whose gap is 2.59 eV with the supercell's settings. The 4f electrons of Tm are held in the core, so any band edge, level or trapping that they would bring is left out. Unless it is said below, a deep level stays put while those edges move, so its depth changes by that edge's shift.", "The level (+1/−1) takes more than one electron at once, but there the charge 0 lies 0.02 eV higher, so near that a negative U isn't shown. The level (−1/−2) isn't settled, since if the localised hole comes out too deep, it comes out too near the valence band. The crossing (−1/−3) doesn't depend on that, and lies 1.31 eV above the valence-band top. At the level (−2/−3) the hole is localised on a single Se (one with 3 Cs, 1 Tm and 1 Zn neighbours). Its energy is taken from the orbital that it empties, in the distorted cell with that orbital filled, since r²SCAN would spread it out, and moves with the valence-band top from r²SCAN to HSE06.", "At a charge of −3, its 6 nearest Se (at first 2.82 Å away) move by up to 0.2 Å outwards, and its 4 nearest Zn (at first 3.44 Å away) move about 0.15 Å inwards. At a charge of −1, its 6 nearest Se (at first 2.82 Å away) move by up to 0.2 Å outwards and 0.7 Å inwards, and its 4 nearest Zn (at first 3.44 Å away) move about 0.1 Å inwards, and two Se have formed a bond of 2.40 Å. At a charge of +1, one Se atom nearby moves 2.4 Å, into the empty site, and then has 4 Se at 2.62 to 2.80 Å. At a charge of −2 the defect has the localised hole. 65% of its orbital is on one Se, with 6% on another Se nearby. The first Se's bond to Zn, of 2.38 Å, lengthens by 0.05 Å, its bond to Tm, of 2.72 Å, lengthens by 0.15 Å, and its 3 bonds to Cs, of 3.55 to 3.71 Å, lengthen by 0.14 Å.", "At a charge of +3 it or the atoms near it can rearrange, but the best such structure that was found misses being stable by 0.56 eV where it comes nearest: one Se atom nearby moves 3.0 Å, into the empty site, and then has 5 Se at 2.42 to 2.73 Å.", "At a charge of −2 the defect can capture an electron from the conduction-band bottom, which frees 1.45 eV. The atoms then move, by 4.0 amu^½ Å in mass-weighted distance, and give 0.45 eV to phonons, so the emission peaks at 1.01 eV. Of that relaxation, 0.19 eV is the correction for the cell's size, mostly for the ions' polarisation beyond it. The motion and its forces are only those within the cell. By the forces that set off that motion, the phonons' mean energy is 18 meV, and so the Huang–Rhys factor is 25. That makes the band 0.21 eV wide at half its height in the cold, and 0.36 eV at 300 K. The two states' parabolas cross 0.57 eV up, which is the classical barrier to capture without light. Any error in HSE06's gap passes into these energies. Stiff modes rule the phonons' mean energy, so the Huang–Rhys factor is a lower bound. In our tests in GaN, this method's emission peaks were 0.15 to 0.9 eV too low.", "With the Fermi level at the conduction-band bottom, Zn on Tm's site and a distant vacancy of Zn together cost 0.5 eV less, so there this vacancy may turn into such a pair.", "These numbers aren't settled, and are only for information. Counted from the valence-band top, the runs put the level (−1/−2) at 1.00 eV.", "With the Fermi level less than 1.16 eV below the conduction-band bottom its energy is below zero, so it would form until it had pushed the Fermi level back.", "The size correction reaches 2.0 eV, so the energy at a charge of −3 is less sure. At a charge of +1 it has in effect become Se on Tm's site beside a vacancy of Se. No barrier to that change was calculated, so a plain vacancy may persist, with other levels. Only the nearest neighbours are listed, so longer bonds may be left out. HSE06 often makes so wide a gap too narrow, by a few tenths of an eV or, in the widest, by over 2 eV, so levels may lie further from one edge or both than is given, and one just inside the true gap may be missed. The edges' error also passes into the formation energies of charged states, and of those with a shallow or localised carrier."]}, "run_times": {"this_property": ["Our DFT code, r²SCAN single point, 2 runs (12 atoms): 14 s (48 k-points) and 20 s (120 k-points) on 4 vCPUs (Intel Xeon).", "Our DFT code, r²SCAN single point with band energies (12 atoms, 48 k-points, bands at 52 k-points): 13 s on 16 vCPUs (Intel Xeon).", "Our DFT code, r²SCAN single point with band energies, 2 runs (12 atoms): 13 s (48 k-points, bands at 8 k-points) and 27 s (81 k-points, bands at 4 k-points) on 4 vCPUs (Intel Xeon).", "Our DFT code, HSE06 single point with band energies (12 atoms, 48 k-points, bands at 1 k-point): 2.8 min on 16 vCPUs (Intel Xeon).", "Our DFT code, r²SCAN DFPT Γ-point phonons, permittivity and Born charges with their ground state (12 atoms, 81 k-points, 768-point k-mesh for the field's response in a reduced basis): 26 min on 16 vCPUs (Intel Xeon).", "pydefect, finite-size charge corrections, 47 runs: 2 to 6 s each on 4 vCPUs, summing to 1.9 min.", "Its runs, timed or not, include those on the perfect crystal, and any on an element, but not those behind its hull of competing phases."]}}